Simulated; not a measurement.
{"formula": "MgCO3", "space_group": "R-3c", "property": "point defect", "of": {"defect": "S on O's site"}, "method": {"name": "HSE06 supercell at one k-point, with the atoms held where r²SCAN left them after a search in PBEsol, and corrected for its size", "program": "VASP 6.6.1, with our DFT code for the band gap and the permittivities, and pydefect 0.10.1 for the correction", "known_error": "This sort of defect wasn't checked systematically, but donors' levels deeper than 0.1 eV were 0.3 eV from measured ones on average, and anion vacancies' 0.5 eV."}, "notes": ["Charges from +2 to −2 were calculated, in a supercell of 110 atoms whose images lie 10.3 Å apart. There, at one mean-value k-point, away from Γ, VASP relaxed 16 defect structures with PBEsol, and then, with r²SCAN, the best at each charge that the defect held. A relaxation stops, often at its first step in the second functional, once it is predicted to gain under 4 meV more in the first or 8 meV in the second, and that gain is counted. One that runs out of steps may have up to 50 meV left. The size correction (after Kumagai and Oba) uses a static permittivity of 5.5 to 7.1 by axis.", "An electron that might trap itself beside it wasn't sought. Only the nearest neighbours are listed, so longer bonds may be left out.", "The remaining notes are on the crystal's structure and ground state.", "The gap in r²SCAN is typically 20 to 30% too narrow, by our tests."], "caution": "Some of these results are doubtful; see the notes after them.", "structure": {"cell": {"a": 4.636, "c": 14.949}, "sites": [["Mg", "6b", 0, 0, 0], ["C", "6a", 0, 0, 0.25], ["O", "18e", 0.277, 0, 0.25]], "relaxed_in": "r²SCAN", "starting_structure": "a measured one from the Crystallography Open Database"}, "values": {"host_band_gap_eV": 7.16, "stable_charges": null, "transition_levels": [{"charges": "+2/+1", "above_valence_band_eV": 1.25, "below_conduction_band_eV": 5.91}, {"charges": "+1/0", "above_valence_band_eV": 1.63, "below_conduction_band_eV": 5.54}, {"charges": "0/-1", "above_valence_band_eV": null, "below_conduction_band_eV": null}]}, "ground_state": {"method": "r²SCAN", "program": "our DFT code", "energy_above_hull_meV_per_atom": 0, "magnetic_order": "none"}, "notes_on_the_results": {"notes": ["VASP then ran HSE06 on four of the defect's structures and on the perfect cell, with the atoms held. Those are the states that were stable in r²SCAN or might become so, and the hybrid hasn't tested any other charge. The valence-band top is the perfect cell's highest level, moved by r²SCAN's step from its k-point to the true top, and the gap of 7.2 eV is HSE06's by our DFT code.", "The study in r²SCAN has these doubts. At a charge of −1, but for the move of the conduction-band bottom to HSE06's, electrons are bound hardly more deeply than in the perfect crystal, if at all, and may lie on the host. So that charge isn't counted. Whether a charge more negative than 0 is stable isn't known, since that turns on an energy that this method can't give. The hybrid ran only on its structures, so a level beside a charge of −1 isn't settled here either.", "As the Fermi level rises through the gap, the defect's charge seems to go from +2 to +1, then 0, then −1. (+2/+1) lies 1.25 eV above the valence-band top and 5.91 eV below the conduction-band bottom. (+1/0) lies 1.63 eV above the valence-band top and 5.54 eV below the conduction-band bottom. (0/−1) isn't settled, and came out 6.43 eV above the valence-band top and 0.73 eV below the conduction-band bottom.", "Counting from the valence-band top, the study from r²SCAN's energies, in the same gap, has (+2/+1) at 0.98 eV; (+1/0) at 1.74 eV; (0/−1) at 6.36 eV. Not all of that study's levels are settled.", "At a charge of 0, it has 1 C at 1.67 Å and 2 Mg at 2.32 Å, where O had 1 C at 1.28 Å and 2 Mg at 2.10 Å. At a charge of −1, with one unpaired electron and 63% of the atoms' spin on one C, it has 1 C at 1.71 Å and 2 Mg at 2.29 Å, where O had 1 C at 1.28 Å and 2 Mg at 2.10 Å. At a charge of +1, with one unpaired electron and 68% of the atoms' spin on one S, it has 1 C at 1.72 Å and 2 Mg at 2.40 Å, where O had 1 C at 1.28 Å and 2 Mg at 2.10 Å. At a charge of +2, it has 1 O at 1.71 Å and 1 C at 1.77 Å, where O had 1 C at 1.28 Å, and lies 0.3 Å off the site, and one O atom has moved 0.9 Å towards the defect's site.", "In the study in r²SCAN, the last hole at a charge of +2 is bound hardly more deeply, if at all, than one that traps itself in the perfect crystal, which gains 0.87 eV with its self-interaction avoided. So it may belong or pass to the host, and that charge may not be stable. HSE06 often makes so wide a gap too narrow, by a few tenths of an eV or, in the widest, by over 2 eV, so levels may lie further from one edge or both than is given, and one just inside the true gap may be missed.", "The remaining notes are on the crystal's structure and ground state.", "Learned potentials relaxed some other structures of this formula and put them higher, and DFT didn't calculate them, so one may still be lower."]}, "run_times": {"this_property": ["Our DFT code, r²SCAN single point (10 atoms, 100 k-points): 6 s on 4 vCPUs (AMD EPYC).", "Our DFT code, HSE06 single point with band energies (10 atoms, 4×4×4 k-mesh, bands at 4 k-points): 15 s on 16 vCPUs (AMD EPYC).", "Our DFT code, r²SCAN single point with band energies (10 atoms, 200 k-points, bands at 4 k-points): 4 s on 4 vCPUs (AMD EPYC).", "Our DFT code, r²SCAN DFPT Γ-point phonons, permittivity and Born charges with their ground state (10 atoms, 100 k-points, further k-points of its own for the field's response): 9 s on 16 vCPUs (AMD EPYC).", "pydefect, finite-size charge corrections, 19 runs: 2 to 4 s each on 4 vCPUs (AMD EPYC), summing to 56 s.", "Its runs, timed or not, include those on the perfect crystal, and the semilocal search for the defect's structures."]}}